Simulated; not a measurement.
{"formula": "TaAu5", "space_group": "P-62m", "property": "relaxed structure and formation energy", "method": {"name": "r²SCAN", "program": "our DFT code", "known_error": "On alloys and other crystals with few anions or none in our tests, it missed measured formation enthalpies by 0.05 eV per atom and volumes by 1.5% on average. Its competing phases and elements may have used any of our builds. Put on one zero, their energies agreed within 0.13 meV per atom in nine of ten, but about one magnetic run in fifty ended in another state."}, "notes": ["A learned potential took the relaxation's first steps, and DFT finished it. No distortion of lower symmetry was looked for, except any that an order of spins or orbitals brings, so the crystal may be unstable against one.", "The values with spin–orbit coupling rest on a further run, with no atom moved. All the others leave it out. In our tests on six compounds, our DFT code and VASP differed by 0.01 eV per atom on average in the coupling's effect on the formation energy.", "The hull is built from a list of measured and predicted phases of these elements, in the same method. Most of those were relaxed by a learned potential and then loosely by DFT, which in a few left the potential's cell as it was.", "In our tests the cohesive energies of 22 transition metals missed by 0.4 eV per atom on average, and a compound carries its elements' errors in proportion.", "The states at the Fermi level are averaged over about 0.1 eV.", "A label such as Au1 counts that element's sites, in the structure's order.", "The formation energy is relative to bcc Ta and fcc Au."], "structure": {"cell": {"a": 4.96, "c": 4.88}, "sites": [["Ta", "1a", 0, 0, 0], ["Au", "2c", "1/3", "2/3", 0], ["Au", "3g", 0.3199, 0, 0.5]], "relaxed_in": "r²SCAN", "before_relaxation": {"source": "a calculated one from the Alexandria database", "space_group": "P-62m", "cell": {"a": 5.01, "c": 4.92}, "sites": [["Ta", "1a", 0, 0, 0], ["Au", "2c", "1/3", "2/3", 0], ["Au", "3g", 0.3198, 0, 0.5]]}}, "values": {"formation_energy_eV_per_atom": -0.027, "energy_above_hull_meV_per_atom": 24, "cohesive_energy_eV_per_atom": 4.21, "band_gap_eV": 0.0, "states_at_fermi_level_per_eV_per_atom": 0.32, "unenhanced_sommerfeld_coefficient_mJ_per_K2_per_mol_of_atoms": 0.76, "density_g_per_cm3": 18.62, "volume_Å3_per_atom": 17.33, "magnetic_order": "none", "formation_energy_with_spin_orbit_eV_per_atom": -0.052, "band_gap_with_spin_orbit_eV": 0.0, "states_at_fermi_level_with_spin_orbit_per_eV_per_atom": 0.32, "dimensions_of_bonding": 3, "is_polar": false, "nearest_neighbours_Å": {"Au–Au": 2.75, "Ta–Au": 2.86}, "neighbours": {"Ta": "12 Au (6 at 2.86 and 6 at 2.91 Å) [anticuboctahedron]", "Au1": "9 Au (3 at 2.86 and 6 at 2.97 Å) and 3 Ta at 2.86 Å [anticuboctahedron]", "Au2": "10 Au (2 at 2.75, 4 at 2.92 and 4 at 2.97 Å) and 2 Ta at 2.91 Å [anticuboctahedron]"}, "lowest_mixture_of_other_formulas": [{"formula": "TaAu4", "space_group": "I4/mmm", "share_of_atoms": 0.833, "formation_energy_eV_per_atom": -0.062, "structure_is_from": "Alexandria"}, {"formula": "Au", "share_of_atoms": 0.167}], "energy_above_that_mixture_meV_per_atom": 24}, "notes_on_the_results": {"notes": ["Another structure of this formula, one from Alexandria in space group P4/mmm, lies 19 meV per atom below the crystal. That structure has a formation energy of −0.047 eV per atom and 17.5 Å³ per atom, and is listed with 6 atoms in its primitive cell. On its own mesh of k-points, that structure's gap is zero in r²SCAN.", "No lower state came from starting with parallel or opposed spins."]}, "run_times": {"relaxation_and_ground_state": ["The learned potential PET-MAD, first guess at the structure, which DFT may not use (6 atoms): 17 s on 4 vCPUs (Intel Xeon).", "Our DFT code, r²SCAN single point, 12 runs: from 4 s (6 atoms, 7×7×7 k-mesh, light settings) to 29 s (12 atoms, 168 k-points, spin-polarised, light settings) on 4 vCPUs (AMD EPYC), summing to 2.1 min.", "Our DFT code, r²SCAN relaxation (6 atoms, 8×8×8 k-mesh, 5 steps): 12 s on 4 vCPUs (AMD EPYC).", "Our DFT code, r²SCAN single point with band energies (6 atoms, 8×8×8 k-mesh, bands at 188 k-points): 14 s on 4 vCPUs (AMD EPYC).", "Our DFT code, r²SCAN single point with density of states (6 atoms, 6×6×6 k-mesh, 12×12×12 k-mesh for the density of states): 8 s on 4 vCPUs (AMD EPYC).", "Our DFT code, r²SCAN+SOC single point with density of states (6 atoms, 6×6×6 k-mesh, 12×12×12 k-mesh for the density of states): 16 s on 16 vCPUs (AMD EPYC).", "Together these used 16 vCPU-minutes."]}}